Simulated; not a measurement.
{"formula": "ScMn2Co9", "space_group": "R-3m", "property": "Bader charges", "method": {"name": "r²SCAN, with Bader's analysis of the density", "program": "our DFT code", "known_error": "In our tests on over 100 crystals, our DFT code's and VASP's mean charges of an element differed by 0.01 e in the median, and by about 0.3 e at most, in perchlorates, where our DFT code's match a calculation with all the electrons."}, "notes": ["Sites are numbered by element in the order of the structure's list, and are given only where an element's atoms differ by 0.05 e or more.", "A Bader charge is not an oxidation state: in a salt it's usually smaller, and in an alloy it also counts how the atoms share the space.", "Our own script averages the atoms' charges, and gives any maximum of the density on a bond between two like atoms of a non-metal or metalloid to those atoms.", "Electrons between the atoms, as in an electride, count as an atom's unless the density has a maximum there.", "The remaining notes are on the crystal's structure and ground state.", "r²SCAN puts the magnetic metals Cr, Fe and Co too low in energy beside many of their compounds, so one that has been made can seem unstable, most of all where that element is among its competing phases.", "r²SCAN can give a metal moments that are too large, or that the real one lacks, and can choose the wrong order."], "structure": {"cell": {"a": 4.746, "c": 23.171}, "sites": [["Sc", "3a", 0, 0, 0], ["Mn", "6c", 0, 0, 0.1462], ["Co", "3b", 0, 0, 0.5], ["Co", "6c", 0, 0, 0.3346], ["Co", "18h", 0.1638, 0.8362, 0.2477]], "relaxed_in": "r²SCAN", "starting_structure": "a calculated one from the Alexandria database"}, "values": {"mean_charges_e": {"Sc": 1.61, "Mn": 0.62, "Co": -0.32}, "charges_of_unlike_sites_e": {"Co1": -0.3, "Co2": -0.37, "Co3": -0.3}, "mean_basin_volumes_Å3": {"Sc": 10.6, "Mn": 12.2, "Co": 12.9}}, "ground_state": {"method": "r²SCAN", "program": "our DFT code", "energy_above_hull_meV_per_atom": 57, "magnetic_order": "ferromagnetic"}, "run_times": {"this_property": ["Our DFT code, r²SCAN single point with Bader charges (12 atoms, 784 k-points, spin-polarised): 30 s on 16 vCPUs (AMD EPYC)."]}}